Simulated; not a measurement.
{"property": "capture of carriers at a defect's level", "host": "wurtzite GaN", "formula": "GaN", "space_group": "P6_3mc", "defect": "Ge on a site of Ga next to O on a site of N", "symbol": "Ge_Ga–O_N", "level": "(+1/0)", "series": ["Capture at the levels of Ge_Ga–O_N in wurtzite GaN", "Capture at the (+1/0) level of Ge_Ga in wurtzite GaN, alone and with a neighbouring defect", "Capture at the (+1/0) level of O_N in wurtzite GaN, alone and with a neighbouring defect"], "method": "Every value is calculated by DFT, and not measured, in our plane-wave PAW DFT code. Each is under its method's name: the screened hybrid HSE06; DD-r²SCAN, which is r²SCAN with a share of 1/ε∞ = 0.184 of unscreened exact exchange; the middle-range hybrid HISS; or plain r²SCAN, whose gap is too narrow. The cell has 156 sites, on r²SCAN's lattice, with one mean-value k-point and smooth cutoffs centred on 510 eV (HSE06 and HISS) and 540 eV (DD-r²SCAN and r²SCAN). Each charge's start came from a search of many sites, shapes and spins in r²SCAN and HSE06, on an earlier build. HSE06 relaxed those starts. To find two states that a downhill path joins, one charge's structure is then given the other charge and relaxed. Each method relaxed both states at those spins, and followed each along the line through the minima, with closed shells kept unpolarised. Lower electronic states were searched for at both minima's structures, and not at the other points. The points take a looser SCF tolerance than the default, which moved a test's energy by under 0.2 meV. Where the carrier leaves its orbital on the defect, the difference of the two curves is extended as a straight line. Levels have Kumagai and Oba's correction (Phys. Rev. B 89, 195205), and count from that method's own band edges. The ions beyond the cell are added, as a second vibration that a point charge displaces, to the relaxation energies, Huang–Rhys factors, light, barriers and cross-sections. Cross-sections follow Alkauskas, Yan and Van de Walle (Phys. Rev. B 90, 075202), on each method's anharmonic curves. All take HSE06's electron–phonon coupling with the bands within 26 meV of the edge, uncorrected for the cell's charge, and a point charge's Sommerfeld factor at HSE06's harmonic mean mass. That analysis is by our own code. There is no spin–orbit coupling, dispersion term, vibrational entropy or narrowing of the gap by vibrations.", "lab_check": {"result": "This kind missed most of the marks that were set before it was compared with measurements. Only its levels passed. The figures are HSE06's, mostly for Si, Ge and GaN, and no gate oxide or silicon nitride was checked.", "levels": "Passed in HSE06 and DD-r²SCAN, and missed in the other two. 55 of 57 were found, and missed by 0.13 eV on average (10% of the gap), and by up to 0.67. DD-r²SCAN's missed by 0.13, HISS's by 0.18 and r²SCAN's by 0.28. Differences within a host missed by 0.14 eV, which is 90% of their mean size, though those over 0.2 eV had the right sign in 93% of pairs. The only three in oxides (Ga₂O₃ and ZnO) were all about 0.4 eV too shallow (34 to 71% of their depth). HSE06's gaps of GaN and AlN are 8% too narrow, and the other hybrids' 5 to 16% too wide. Oxides' gaps may be further off.", "relaxation_energies": "Missed. 20 were too large by 0.17 eV on average (53% of the measured mean), as an offset and not a factor, and the other hybrids' were larger still. In GaN about 0.07 eV of that comes from how the measured ones are defined. Changes within a host were good to 28%, and those over 0.1 eV had the right sign in 96% of pairs. Ten phonon energies were 37% too low, largely as they leave out the ions beyond the cell.", "light": "Missed. All 16 energies were too low, by 0.45 eV on average (17%; DD-r²SCAN's missed by 12% and HISS's by 11%) and by up to 1.3 in ZnO, though changes over 0.2 eV within a host all had the right sign. Ten widths in GaN were within 11% on average, but their order was unreliable.", "cross_sections": "Missed badly. 30 of 44 got a value. The 16 that release under three times their relaxation energy were off by a median factor of 10, and by up to 10⁵. The other 14 were off by a median factor of about 6,000, and by up to 10¹⁰ or more, nearly all too low, as were all 7 at attractive centres.", "barriers": "Missed. The cross-sections' own had a value for only 11, which missed by 0.02 eV on average, or as much as their size. Of the 16 classical barriers on the curves, 8 were under 0.1 eV, and the rest were 0.12 to 2.3 eV. So a high barrier or a small cross-section here doesn't show that the real capture is slow."}, "known_error": "A random sample, of 69 levels of 25 defects, was repeated in HSE06 in a cell about twice as large, at one k-point. In gaps over 2 eV the levels moved by 0.3% of the gap on average, the relaxation energies by 1.5% of their mean and the barriers by 5% of theirs. In narrower gaps those were 1.3%, 7% and 27%, the last mostly in a few cases. Cross-sections typically moved under twofold, but at worst by over 10⁵ (in Ge). By the later, fuller set of those repeats, about one in nine distances between the minima, and one in seven Huang–Rhys factors, moved by 10% or more. Searching 26 crossings in all coordinates changed their barriers by about 20% of their mean, and lowered 5 by over 0.1 eV. In a small cell, VASP's HSE06 repeated 172 sums of the two relaxation energies to 0.3% of their mean in the wider gaps, and to 0.5% in the narrower. In one more it ended in another electronic state, and was 55% higher. A barrier that rests on an extended curve is rough. Searching 61 defects again, with three times the random moves, found a lower state at 7 of their 183 stable charges (4%).", "definitions": "Q is the mass-weighted distance along the straight line from the higher charge's minimum (x = 0) to the lower's (x = 1). A charge's relaxation energy is its energy at the other's structure above its own minimum. Its phonon energy is from the cell's curvature along Q about that minimum, and its Huang–Rhys factor counts the phonons in its relaxation. A barrier on the curves is the least classical energy at which the two states meet, with the carrier at its band's edge. Tunnelling or a crossing off the line can make a real activation energy far lower, and a repulsive centre's field adds to it. Marcus's is (released − λ)²/4λ, for the mean relaxation energy λ, where the two are within twofold. A capture is inverted if it releases more than the final charge's relaxation energy. Light's energies are vertical ones, between the level and that band's edge. They're given where they lie in the gap and both charges keep the carrier on the defect, and don't show that it glows. A width is at half height, for a Gaussian. It takes one vibration along the line for all those in the cell, and so is narrower than they would give wherever soft and stiff ones both take part. A cross-section is for direct capture by many phonons alone, into one final structure, and is the coefficient over √(3kT/m), with the density-of-states mass. It leaves out capture through excited or hydrogen-like states, other vibrations, Auger capture and light, so a real one can be far larger. The carrier is taken to be in its band, though many oxides trap holes by themselves. A host's atom between the sites, with an empty site beside it, has sometimes just swung aside by about 1 Å, with its bonds whole. A small v is a vacancy.", "notes_with_values_in_HSE06_unless_they_name_another_method": ["Some of these results are doubtful; see the notes after them."], "band_gap_eV": {"HSE06": 3.21, "DD-r²SCAN": 3.69, "HISS": 4.06, "r²SCAN": 2.36}, "level_above_valence_band_eV": {"HSE06": 2.38, "DD-r²SCAN": 2.66, "HISS": 2.82, "r²SCAN": 1.85}, "distance_between_the_minima_u½Å": {"HSE06": 2.42, "DD-r²SCAN": 2.36, "HISS": 2.33, "r²SCAN": 2.41}, "longest_move_of_an_atom_Å": {"HSE06": 0.43, "DD-r²SCAN": 0.4, "HISS": 0.39, "r²SCAN": 0.43}, "part_of_each_relaxation_energy_from_ions_beyond_the_cell_eV": 0.14, "states": [{"charge": 1, "net_spin_μB": 1, "structure_in_HSE06": "One O lies 0.42 Å from a 4-fold site of N, with 3 Ga at 1.93 Å and 1 Ge at 2.45 Å. One Ge lies on a 4-fold site of Ga, with 3 N at 1.91 Å and 1 O at 2.45 Å. Those two atoms are 2.45 Å apart.", "relaxation_energy_eV": {"HSE06": 1.05, "DD-r²SCAN": 1.06, "HISS": 1.13, "r²SCAN": 0.99}, "phonon_energy_meV": {"HSE06": 37, "DD-r²SCAN": 38, "HISS": 40, "r²SCAN": 35}, "Huang_Rhys_factor": {"HSE06": 26.0, "DD-r²SCAN": 26.0, "HISS": 26.0, "r²SCAN": 26.0}}, {"charge": 0, "net_spin_μB": 0, "structure_in_HSE06": "One O lies 0.86 Å from a 4-fold site of N, with 3 Ga at 1.87 to 1.89 Å. One Ge lies on a 4-fold site of Ga, with 3 N at 1.99 Å. Those two atoms are 2.74 Å apart.", "relaxation_energy_eV": {"HSE06": 0.95, "DD-r²SCAN": 0.98, "HISS": 1.1, "r²SCAN": 0.82}, "phonon_energy_meV": {"HSE06": 37, "DD-r²SCAN": 38, "HISS": 40, "r²SCAN": 35}, "Huang_Rhys_factor": {"HSE06": 24.0, "DD-r²SCAN": 24.0, "HISS": 26.0, "r²SCAN": 21.0}}], "electron_capture": {"reaction": "Ge_Ga–O_N(+1) + e⁻ → Ge_Ga–O_N(0)", "centre": "attractive", "energy_released_eV": {"HSE06": 0.83, "DD-r²SCAN": 1.03, "HISS": 1.24, "r²SCAN": 0.52}, "barrier_rests_on_an_extended_curve_in": "DD-r²SCAN and HISS", "barrier_on_the_curves_eV": {"HSE06": 0.01, "DD-r²SCAN": 0.0, "HISS": 0.01, "r²SCAN": 0.04}, "Marcus's_barrier_eV": {"HSE06": 0.01, "DD-r²SCAN": 0.0, "HISS": 0.0, "r²SCAN": 0.04}, "emitted_light_eV": {"HISS": 0.14}, "absorbed_light_that_frees_the_carrier_eV": {"HSE06": 1.89, "DD-r²SCAN": 2.1, "HISS": 2.36, "r²SCAN": 1.51}, "doubts_on_the_cross_section": "A value over 2.1e-13 cm² passes what s-wave scattering allows at 300 K, so it only shows that the capture is very fast.", "direct_multiphonon_cross_section_at_300_K_cm²": {"HSE06": 1.3e-12, "DD-r²SCAN": 1.5e-12, "HISS": 1.2e-12, "r²SCAN": 3.4e-13}, "its_range_among_the_hybrids_in_decades": 0.1, "in_HSE06": {"coupling_eV_per_u½Å": 0.17, "coupling_taken_at": "Ge_Ga–O_N(0)", "Sommerfeld_factor_at_300_K": 7.4, "coefficient_at_300_K_cm³_per_s": 3.3e-05, "cross_section_cm²": {"150 K": 2.8e-12, "450 K": 7.4e-13}, "its_activation_energy_near_300_K_eV": -0.03}}, "hole_capture": {"reaction": "Ge_Ga–O_N(0) + h⁺ → Ge_Ga–O_N(+1)", "centre": "neutral", "energy_released_eV": {"HSE06": 2.38, "DD-r²SCAN": 2.66, "HISS": 2.82, "r²SCAN": 1.85}, "barrier_rests_on_an_extended_curve_in": "r²SCAN", "Marcus's_barrier_eV": {"HSE06": 0.47, "DD-r²SCAN": 0.65, "HISS": 0.65, "r²SCAN": 0.25}, "emitted_light_eV": {"HSE06": 1.33, "DD-r²SCAN": 1.59, "HISS": 1.69, "r²SCAN": 0.86}, "its_width_at_0_K_eV": {"HSE06": 0.49, "DD-r²SCAN": 0.49, "HISS": 0.51, "r²SCAN": 0.47}, "absorbed_light_that_frees_the_carrier_eV": {"DD-r²SCAN": 3.64, "HISS": 3.92}, "direct_multiphonon_cross_section_at_300_K_cm²": {"HSE06": 2.2e-20, "DD-r²SCAN": 3.6e-22, "HISS": 1.4e-22, "r²SCAN": 7.4e-18}, "its_range_among_the_hybrids_in_decades": 2.2, "in_HSE06": {"coupling_eV_per_u½Å": 0.036, "coupling_taken_at": "Ge_Ga–O_N(0)", "Sommerfeld_factor_at_300_K": 1.0, "coefficient_at_300_K_cm³_per_s": 2.2e-13, "cross_section_cm²": {"150 K": 3.5e-21, "450 K": 1.4e-19}, "its_activation_energy_near_300_K_eV": 0.1}}, "agreement_between_methods": {"the_level_lies": {"in the gap's upper half": "HSE06, DD-r²SCAN, HISS and r²SCAN"}, "the_lower_barrier_on_the_curves_is": {"the electron's": "HSE06, DD-r²SCAN, HISS and r²SCAN"}, "the_electron's_capture_is": {"not inverted": "HSE06 and r²SCAN", "inverted": "DD-r²SCAN and HISS"}, "the_hole's_capture_is": {"inverted": "HSE06, DD-r²SCAN, HISS and r²SCAN"}, "range_of_λ_among_the_hybrids_as_percent_of_its_mean": 11}, "atoms_in_HSE06": {"orbital_that_takes_the_carrier": "By Löwdin's projections at x = 0.5 and one k-point, which can make like atoms differ, it has 41% on Ge1 (mostly p), 12% on O1 (mostly p), 8% on N3 (mostly p), 7% on N2 (mostly p) and 7% on N1 (mostly p), and 4% on the half of the atoms that is furthest from the defect.", "bonds_and_near_distances_that_change_most_Å_from_+1_to_0": ["O1–Ge1 2.45 → 2.74", "N1–Ge1 1.906 → 1.990", "N2–Ge1 1.907 → 1.988", "N3–Ge1 1.914 → 1.988", "Ga3–O1 1.933 → 1.874", "Ga2–O1 1.928 → 1.888", "Ga1–O1 1.927 → 1.888"], "columns": "atom | place at x = 0, in Å from the defect's middle | move to x = 1, in Å | moments at x = 0 and 1, in μB | Bader charges likewise", "nearest_atoms": ["O1 | 1.00 -0.58 -0.42 | 0.34 -0.20 -0.18 | 0.16 0.00 | -1.35 -1.37", "Ge1 | -1.00 0.58 0.42 | 0.13 -0.07 -0.01 | 0.38 0.00 | 1.59 1.14", "N1 | -2.54 -0.34 -0.23 | -0.02 0.01 0.01 | 0.08 0.00 | -1.66 -1.67", "N2 | -0.98 2.37 -0.23 | -0.02 0.02 0.01 | 0.08 0.00 | -1.66 -1.68", "N3 | -0.99 0.57 2.33 | -0.03 0.02 0.05 | 0.09 0.00 | -1.66 -1.68", "Ga1 | 2.35 0.54 0.37 | -0.01 -0.03 -0.02 | 0.01 0.00 | 1.74 1.73", "Ga2 | 0.70 -2.31 0.37 | 0.01 0.02 -0.02 | 0.01 0.00 | 1.74 1.73", "Ga3 | 0.71 -0.41 -2.32 | 0.01 -0.01 -0.01 | 0.01 0.00 | 1.74 1.75"]}, "curves_in_HSE06": {"columns": "x | Q in u½Å | the cell's energy in eV above its own minimum, of Ge_Ga–O_N(+1) | of Ge_Ga–O_N(0). Brackets mark a point that the curve leaves out, as one charge's electrons are changing their state there or before it, and a dash one that wasn't obtained.", "points": ["-2.22 | -5.37 | (2.256) | –", "-1.52 | -3.69 | (0.878) | –", "-0.83 | -2.01 | (0.471) | (1.645)", "-0.38 | -0.93 | 0.134 | (1.289)", "0.00 | 0.00 | 0.000 | 0.809", "0.25 | 0.61 | 0.060 | 0.488", "0.50 | 1.21 | 0.236 | 0.227", "0.75 | 1.82 | 0.522 | 0.058", "1.00 | 2.42 | 0.910 | 0.000", "1.39 | 3.37 | 1.705 | 0.147", "1.78 | 4.32 | 2.724 | 0.608", "2.18 | 5.28 | (3.908) | 1.408", "2.59 | 6.27 | – | 2.600"]}, "host_crystal": {"primitive_cell_Å": ["3.1839 0.0000 0.0000", "-1.5920 2.7574 0.0000", "0.0000 0.0000 5.1846"], "supercell_matrix": [[3, -1, 1], [-2, -3, 2], [1, -2, -2]], "nearest_image_Å": 12.6, "means_over_directions_in_r²SCAN": {"optical_permittivity": 5.43, "static_permittivity": 9.95, "mean_longitudinal_optical_phonon_meV": 91}, "masses_of_one_band_and_valley_in_HSE06": {"electron": {"density_of_states": 0.2, "harmonic_mean": 0.2}, "hole": {"density_of_states": 1.4, "harmonic_mean": 0.51}}}, "notes_on_the_results": {"notes_with_values_in_HSE06_unless_they_name_another_method": ["Ge_Ga–O_N(+1) is never the lowest charge (a negative U), by at least 0.24 eV: +2 and 0 are equal at 2.63 eV from the valence band's edge.", "In the search for starts this pair at +1 lay above its separated parts at every Fermi level, so there it isn't bound, and would last only while they can't move."]}, "run_times": ["HSE06 relaxation and search for lower electronic states in our DFT code, 3 runs (156 atoms): 24 to 27 s each on one H100.", "HSE06 in our DFT code: both charges' relaxations, the points of both curves, and the searches for lower electronic states (156 atoms): 169 s on one H100.", "HSE06 relaxation of the perfect supercell, and band edges in the primitive cell, in our DFT code (156 atoms): 16 s on one H200.", "HSE06 electron–phonon couplings with the band edges in our DFT code (156 atoms): 133 s on one H100.", "DD-r²SCAN in our DFT code: both charges' relaxations, the points of both curves, and the searches for lower electronic states (156 atoms): 209 s on one H100.", "DD-r²SCAN relaxation of the perfect supercell, and band edges in the primitive cell, in our DFT code (156 atoms): 14 s on one H200.", "HISS in our DFT code: both charges' relaxations, the points of both curves, and the searches for lower electronic states (156 atoms): 292 s on one H100.", "HISS relaxation of the perfect supercell, and band edges in the primitive cell, in our DFT code (156 atoms): 27 s on one H200.", "r²SCAN in our DFT code: both charges' relaxations, the points of both curves, and the searches for lower electronic states (156 atoms): 865 s on 32 vCPUs (Intel Xeon 6975P-C).", "r²SCAN relaxation of the perfect supercell, and band edges in the primitive cell, in our DFT code (156 atoms): 72 s on 32 vCPUs (Intel Xeon)."]}